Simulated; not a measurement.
{"formula": "Ag3Bi3MnSe8", "space_group": "R-3m", "property": "lattice thermal conductivity", "of": {"temperature_K": 600}, "method": {"name": "the phonons' Boltzmann equation with three-phonon, four-phonon and isotope scattering but none by electrons or spins, and wave-like tunnelling between branches, on forces from r²SCAN+rVV10", "program": "The DFT code, phono3py 4.13 and FourPhonon 1.3, with our own scripts for the force constants", "known_error": "In our tests near 300 K, some in PBEsol, crystals that were too anharmonic for this method or had imaginary modes came out at 0.3 to 4 times the measured value."}, "notes": ["The crystal is taken as perfectly ordered, and any mixing of its elements on one kind of site, as in a solid solution, would usually lower the conductivity, and greatly if their masses differ widely.", "The forces are those of the ferromagnetic state that was calculated, at 0 K. Heat that the spins carry is left out, and so is their scattering of phonons. That scattering would lower the lattice's part, above all where the spins are disordered. In r²SCAN+rVV10 the crystal has no gap, or one of under 0.1 eV. Heat that electrons carry, which is most of a good metal's, is left out, and so is their scattering of phonons. In our test, InAs, InSb and black phosphorus, whose calculated gaps are under 0.1 eV, came within 13% of their measured conductivities. Cu, TiC and θ-TaN came within 15% of the lattice's part in published calculations that have that scattering, but W was 4 times as high. Al was about 2 to 3.5 times as high as published even without it. TiN, HfN, TaC and NbC, which were checked for their high values, were 4 to 9 times as high as published lattice parts.", "An element's sites are numbered in the order in which the structure lists them.", "The supercells' electrons are smeared by 0.2 eV, which weakens any anomaly that comes from the Fermi surface.", "Wavevectors q are in the reciprocal axes of the conventional cell.", "The vibrations are calculated without spin–orbit coupling, which can shift them with such heavy atoms.", "The remaining notes are on the crystal's structure and ground state.", "Without a U, r²SCAN+rVV10 can turn an insulating sulfide or selenide with moments into a metal, as r²SCAN did GaV₄S₈ in our tests, though most such metals had no gap in HSE06 either.", "r²SCAN+rVV10 can give a metal moments that are too large, or that the real one lacks, and can choose the wrong order."], "caution": "Some of these results are doubtful; see the notes after them.", "values": {"conductivity_W_per_m_K": null}, "structure": {"cell": {"a": 8.136, "c": 19.504}, "sites": [["Ag", "9d", 0.5, 0, 0.5], ["Bi", "9e", 0.5, 0, 0], ["Mn", "3a", 0, 0, 0], ["Se", "6c", 0, 0, 0.2449], ["Se", "18h", 0.1486, 0.8514, 0.0799]], "relaxed_in": "r²SCAN+rVV10", "starting_structure": "a calculated one from the Alexandria database"}, "ground_state": {"method": "r²SCAN+rVV10", "program": "dft", "energy_above_hull_meV_per_atom": 45, "magnetic_order": "ferromagnetic"}, "notes_on_the_results": {"notes": ["The conductivity isn't settled, since in displacements as large as thermal motion's at 600 K the cubic forces are 34.5% of the harmonic ones, and we trust force constants of the lattice at rest only up to 30%. The fitted force constants give no imaginary phonon.", "Its phonons' widths are on average 18.2% of their frequencies, counting none as over 100%, where we trust this perturbation theory only up to 8%. The solution itself came to 0.57 W/(m K), as a mean over directions. That and the figures below may be far off, and count as no values. In our tests, crystals that were too anharmonic mostly came out at 0.4 to 0.9 times their measured conductivities, but CuI at 4 times. The force constants were fitted to the forces in 84 randomly displaced supercells, without the long-range forces of Born charges, which need a gap.", "By direction, the solution came to 0.63 W/(m K) in the plane of a and b, and 0.46 along c.", "The heat capacity is 1.66 MJ/(m³ K). In displacements as large as classical thermal motion's, the cubic forces are 34% of the harmonic ones. The strongest bonds set that figure, which says little of a loosely held atom. Over all the modes, most of which carry little heat, the phonons' widths are on average 18.2% of their frequencies. Four-phonon collisions make 20% of the scattering of those that carry the heat.", "Half of the heat is carried by phonons below 34 cm⁻¹, and nine tenths below 113, in a spectrum that reaches 210 and whose widest gap runs from 168 to 193. Half is carried by free paths of over 2.2 nm, in modes that hold 1.5% of the heat capacity. Half is carried by phonons that are faster than 1.4 km/s, and half by those that live longer than 1.5 ps. These medians follow whichever modes still carry the heat, so more scattering can raise them.", "By frequency, in steps of 20 cm⁻¹ from zero, the shares of the heat are 24, 31, 17, 5, 8, 7 and 5%, with 3% above 140. By branch, counted from the lowest at each wavevector, the first 6 carry 19, 20, 15, 4, 6 and 5%, and the other 39 together 31%.", "These are the 8 modes with the largest shares of the heat on this mesh of 441 wavevectors, each with its number of equivalent wavevectors, its frequency, speed and lifetime, and their joint share: branch 3 at q = (1/7, 0, 0), ×6, 24 cm⁻¹, 3.5 km/s, 3.9 ps, 5.8%; branch 2 at q = (0, 1/7, 1/3), ×6, 13 cm⁻¹, 1.5 km/s, 24 ps, 5.0%; branch 1 at q = (0, 1/7, 1/3), ×6, 13 cm⁻¹, 1.4 km/s, 23 ps, 4.8%; branch 2 at q = (1/7, 0, 0), ×6, 13 cm⁻¹, 1.9 km/s, 8.4 ps, 3.6%; branch 3 at q = (1/7, 0, 1/3), ×6, 28 cm⁻¹, 3.0 km/s, 2.9 ps, 2.6%; branch 3 at q = (0, 0, 1/3), ×2, 18 cm⁻¹, 3.0 km/s, 7.3 ps, 2.4%; branch 1 at q = (1/7, 0, 1/3), ×6, 14 cm⁻¹, 1.6 km/s, 6.7 ps, 1.6%; branch 5 at q = (1/7, 1/7, 0), ×6, 41 cm⁻¹, 3.2 km/s, 1.7 ps, 1.5%. The modes nearest Γ also stand for the longer waves that the mesh misses, so their shares, and those of the lowest frequencies, depend on the mesh. The four-phonon rates are sampled at random, so the lifetime and share of a mode that is scattered mostly that way can be far off.", "It would be 11% higher without four-phonon scattering, the same with one isotope of each element, and the same by relaxation times, which treat every collision as resisting the flow. Tunnelling between modes gives 59% of it, or 0.34 W/(m K), which is left out of the shares of the heat above. Our own correction for the longest sound waves, which phono3py's mesh samples poorly, gives 5% of the conductivity. In grains of 100 nm, whose walls scatter every phonon, it is 0.56 W/(m K), or 98% as much. That includes 0.34 W/(m K) of tunnelling, which was calculated again with the walls' scattering added to the modes' widths. Of the heat in those grains, tunnelling aside, half is carried below 38 cm⁻¹ and nine tenths below 116, and the lowest three branches carry 52%. With tunnelling, the conductivity within such a grain is 0.61 W/(m K) along a, 0.61 along b and 0.44 along c. Tunnelling isn't calculated again for the mean values without four-phonon scattering and with one isotope of each element, but is held at 0.34 W/(m K).", "By the fitted force constants, the lowest optical mode at Γ is 35 cm⁻¹, with 56% of its kinetic energy on Bi, 23% on Ag and 21% on Se (17% on Se2); and the lowest mode of the waves that double the cell, at q = (0, 1/2, 1), is 26 cm⁻¹, with 43% of its kinetic energy on Bi, 29% on Ag and 28% on Se (18% on Se2). Under 40 cm⁻¹ the fit can be off by tens of cm⁻¹, and can hide a weak instability. A mode can be low because its atoms are heavy, so these shares needn't show which atom is held most loosely.", "At 600 K its phonons are strongly damped. Heat then also shifts their frequencies, which is left out, and can change the value by a third or more.", "A separate calculation of its harmonic spectrum, by frozen waves, found no imaginary mode at its own wavevectors.", "The remaining notes are on the crystal's structure and ground state.", "The ground state's Fermi level lies about 0.5 eV below a gap of about 0.4 eV, with 2 holes between them for every 15 atoms."]}, "run_times": {"this_property": ["Drawing of randomly displaced supercells: 2 s on 4 vCPUs (AMD EPYC).", "r²SCAN+rVV10 single point, 88 runs (spin-polarised): from 47 s (45 atoms, 18 k-points) to 4.5 min (75 atoms, 30 k-points) on 16 vCPUs (AMD EPYC), summing to 3.0 h.", "phono3py and FourPhonon, phonon Boltzmann transport with three-phonon scattering and randomly sampled four-phonon processes, after a fit of force constants to given forces (15 atoms, 441 three-phonon q-points): 2.8 min on 16 vCPUs (AMD EPYC).", "Together these used 49 vCPU-hours."]}}